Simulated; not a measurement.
{"formula": "Cr4SnGeC2", "space_group": "P-6m2", "property": "magnetocrystalline anisotropy and orbital moments", "method": {"name": "r²SCAN with spin–orbit coupling, in the projected form, by second variation, summed by tetrahedra", "program": "dft", "known_error": "On 20 ferromagnetic metals in our tests, given their measured structures and orders, it had the measured easy direction for 16 and the anisotropy constant within a factor of two for 10, but another order can reverse its sign. r²SCAN has no unique form for spins that can tilt. On 60 random magnets with small cells, in the DFT code but with smearing, older PAW data and coarser k-meshes, the spin–orbit part in its multicollinear form, which we trust less, differed from the projected form's by a median of 21%, and had the other sign for 6. In the projected form, second variation came within 10% of self-consistent runs for 56 of the 58 of those that had both."}, "notes": ["The anisotropy is for 0 K, and includes the dipolar energy. We haven't tested the orbital moments against measurements.", "The remaining notes are on the crystal's structure and ground state.", "r²SCAN puts the magnetic metals Cr, Fe and Co too low in energy beside many of their compounds, so one that has been made can seem unstable, most of all where that element is among its competing phases. r²SCAN puts grey tin, the reference for Sn, about 0.1 eV per atom too far below white tin, the metal (against the real difference in Mehl et al., arXiv:2010.07168). So a metal's formation energy can be about 0.1 eV too high for each Sn atom, as our fit to measured intermetallics also finds, with a wide scatter. That changes its energy above the hull only where elemental Sn is a competing phase.", "r²SCAN can give a metal moments that are too large, or that the real one lacks, and can choose the wrong order."], "structure": {"cell": {"a": 3.079, "c": 12.501}, "sites": [["Cr", "2g", 0, 0, 0.3424], ["Cr", "2h", "1/3", "2/3", 0.1826], ["Sn", "1a", 0, 0, 0], ["Ge", "1d", "1/3", "2/3", 0.5], ["C", "2i", "2/3", "1/3", 0.262]], "relaxed_in": "r²SCAN", "starting_structure": "a calculated one from the Open Quantum Materials Database"}, "values": {"anisotropy_constant_MJ_per_m3": -0.058, "anisotropy_energy_meV_per_magnetic_atom": -0.0092, "easy_plane_at_right_angles_to": "c", "direction_is_clear_of_the_k_point_error": true, "orbital_moments_μB": {"spins along c": {"Cr1": -0.018, "Cr2": -0.013, "Ge": 0.004}, "spins along a": {"Cr1": -0.008, "Cr2": -0.005, "Ge": 0.0}}}, "ground_state": {"method": "r²SCAN", "program": "dft", "energy_above_hull_meV_per_atom": 22, "magnetic_order": "antiferromagnetic"}, "notes_on_the_results": {"notes": ["In the calculated order, spins are opposed in all of the Cr1–Cr2 pairs at 2.67 Å and in none of the Cr1–Cr1 pairs at 3.08 Å. An element's sites are numbered as they come in the structure. The real crystal's pattern can be another.", "Spin–orbit coupling is added to the collinear state by second variation. In r²SCAN the spin moments within atomic spheres are Cr1 ±1.94, Cr2 ±2.17, Ge ±0.10 μB.", "The spins lie in the plane at right angles to c. Along c they cost 0.0092 meV per magnetic atom more, so K = −0.058 MJ/m³, to within about 0.004 from the k-points and how they are summed.", "In meV per magnetic atom, the energy along a less that along c is made of +0.068 from spin–orbit coupling in second variation with smearing, +0.001 from removing the smearing and −0.078 from the dipolar fields between the atoms (without a sample's shape). Half the change in each element's spin–orbit energy is Cr +0.046, Sn +0.019, Ge +0.004, C −0.001. That splits what two elements cause together equally between them, and would add up to the first part if second order were exact.", "Orbital moments are means over a site's atoms, projected on orthogonalised (Löwdin) atomic orbitals, in second variation, and positive where parallel to the atom's spin.", "The dipolar part is summed over the spin density of the run without spin–orbit coupling. It leaves out each atom's field on itself, taking an atom to be all the points that lie nearest to it. With touching spheres as the atoms, it would be −0.074 meV per magnetic atom, in place of −0.078.", "In its projected form, r²SCAN sees the spin density only along the direction that is being tested, so a tilt of the spins away from that direction has no exchange field.", "The finest k-mesh has 2,304 points. The directions' energies are summed on it by tetrahedra, which have no smearing but converge more slowly with the k-mesh. The density, the spin and orbital moments and the elements' shares have a Gaussian smearing of 0.1 eV. The PAW data and the cutoff, of 528 eV, are the defaults of the DFT code."]}, "run_times": {"this_property": ["r²SCAN single point (16 atoms, 288 k-points, spin-polarised): 40 s on 4 vCPUs (Intel Xeon).", "NumPy and SciPy, dipolar sum over the spin density: 5 s on 4 vCPUs (Intel Xeon).", "r²SCAN single point with force-theorem magnetic anisotropy, continued from the converged state, 2 runs (16 atoms, 288 k-points, spin-polarised): 2.1 min and 7.3 min (2,304-point k-mesh for the non-self-consistent bands) on 4 vCPUs (Intel Xeon).", "Together these used 41 vCPU-minutes."]}}